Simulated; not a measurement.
{"formula": "DyPdGe", "space_group": "Pmmn", "property": "electric field gradients and quadrupole couplings", "method": {"name": "r²SCAN", "program": "our DFT code", "known_error": "In our tests on 74 crystals, 83 quadrupole couplings of various elements lay typically 10% from the measured ones, and within 25% four times in five, though small ones can be far off."}, "notes": ["The gradients are for atoms at rest. Vzz is the tensor's principal value of largest size. A coupling is the size of eQVzz/h, for the isotope's tabulated quadrupole moment Q (Stone, IAEA, INDC(NDS)-0833, 2021). A site's number counts its element's sites in the structure's order.", "In our tests on five metals of lanthanides with 4f in the core, each relaxed in both codes, our DFT code's and VASP's gradients at atoms other than the lanthanide and Pt differed by up to a quarter, and small ones and their asymmetries by more.", "Any hyperfine field from the 4f moments of Dy is left out.", "The remaining notes are on the crystal's structure and ground state.", "Dy is calculated as trivalent, with its 4f electrons held in the core, so their moment and levels are left out. Its PAW file is pslibrary's, regenerated with an added f projector that was set by agreement with VASP."], "caution": "Some of these results are doubtful; see the notes after them.", "structure": {"origin_choice": 2, "cell": {"a": 4.388, "b": 13.952, "c": 7.554}, "sites": [["Dy", "2a", 0.25, 0.25, 0.2031], ["Dy", "2b", 0.25, 0.75, 0.2109], ["Dy", "4e", 0.25, 0.0016, 0.2847], ["Pd", "4e", 0.25, 0.1409, 0.5754], ["Pd", "4e", 0.25, 0.5954, 0.9182], ["Ge", "4e", 0.25, 0.1068, 0.9078], ["Ge", "4e", 0.25, 0.6532, 0.5907]], "relaxed_in": "r²SCAN", "starting_structure": "a calculated one from the Materials Project"}, "values": {"sites": {"Dy1": {"Vzz_1e21_V_per_m2": null}, "Dy2": {"Vzz_1e21_V_per_m2": null}, "Dy3": {"Vzz_1e21_V_per_m2": null}, "Pd1": {"Vzz_1e21_V_per_m2": 16.0, "asymmetry": 0.12, "isotope": "105Pd", "quadrupole_coupling_size_MHz": 256, "highest_NQR_line_MHz": 76.5}, "Pd2": {"Vzz_1e21_V_per_m2": 5.92, "asymmetry": 0.41, "isotope": "105Pd", "quadrupole_coupling_size_MHz": 94.6, "highest_NQR_line_MHz": 27.5}, "Ge1": {"Vzz_1e21_V_per_m2": 5.63, "asymmetry": 0.17, "Vzz_axis": "at 61° to its shortest bond (to Pd)", "isotope": "73Ge", "quadrupole_coupling_size_MHz": 26.7, "highest_NQR_line_MHz": 4.44}, "Ge2": {"Vzz_1e21_V_per_m2": 10.3, "asymmetry": 0.21, "Vzz_axis": "along b (towards a neighbouring Ge)", "isotope": "73Ge", "quadrupole_coupling_size_MHz": 48.9, "highest_NQR_line_MHz": 8.12}}}, "ground_state": {"method": "r²SCAN", "program": "our DFT code", "energy_above_hull_meV_per_atom": 0, "magnetic_order_without_4f_moments": "none"}, "notes_on_the_results": {"notes": ["In 10²¹ V/m², Vzz comes out as +2.81 (asymmetry 0.20) at Dy1, +3.26 (asymmetry 0.62) at Dy2 and +3.56 (asymmetry 0.08) at Dy3. That isn't given as a value, since the 4f electrons are frozen as a round shell, which leaves out their own gradient.", "By Löwdin's projections, Ge1's p orbital along the axis of Vzz holds 1.03 electrons, and the two across it 1.10 each on average; Ge2's p orbital along the axis of Vzz holds 0.90 electrons, and the two across it 1.11 each on average. These counts move charge from anions to cations, so they compare only between sites with like neighbours, and to about 0.03 electron. In our tests such counts followed large changes of a gradient, but not always those of about 10%.", "The gradient at Pd1 and Pd2 is what is left of large parts that cancel. In our repeats of gradients over 0.3 × 10²¹ V/m² that passed our other checks, our DFT code's and VASP's sizes differed by over a quarter at 3 of 36 sites of Pd and 12 of 55 of Pt.", "At Pd1 and Pd2, a coarser mesh of k-points may change the gradient by up to a quarter, or by 0.04 × 10²¹ V/m² where it is small."]}, "run_times": {"this_property": ["Our DFT code, r²SCAN single point with electric field gradients, 2 runs (24 atoms): 42 s (210 k-points) and 84 s (448 k-points) on 16 vCPUs (Intel Xeon).", "Our DFT code, r²SCAN single point (24 atoms, 210 k-points): 70 s on 16 vCPUs (Intel Xeon).", "Together these used 52 vCPU-minutes."]}}